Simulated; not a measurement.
{"formula": "Sc2ZnAl2", "space_group": "C2/m", "property": "relaxed structure and formation energy", "method": {"name": "r²SCAN", "program": "dft", "known_error": "On alloys and other crystals with few anions or none in our tests, it missed measured formation enthalpies by 0.05 eV per atom and volumes by 1.5% on average. Its competing phases and elements may have used any of our builds. Put on one zero, their energies agreed within 0.13 meV per atom in nine of ten, but about one magnetic run in fifty ended in another state."}, "notes": ["A learned potential took the relaxation's first steps, and DFT finished it. No distortion of lower symmetry was looked for, except any that an order of spins or orbitals brings, so the crystal may be unstable against one.", "The hull is built from a list of measured and predicted phases of these elements, in the same method. Most of those were relaxed by a learned potential and then loosely by DFT, which in a few left the potential's cell as it was.", "In our tests the cohesive energies of 22 transition metals missed by 0.4 eV per atom on average, and a compound carries its elements' errors in proportion.", "The states at the Fermi level are averaged over about 0.1 eV.", "A label such as Sc1 counts that element's sites, in the structure's order.", "The formation energy is relative to hcp Sc (ferromagnetic in r²SCAN, unlike the real metal; the moments lower that metal by about 40 meV per Sc atom), hcp Zn and fcc Al.", "Our list of phases has no other structure of this formula, so none was compared."], "caution": "Some of these results are doubtful; see the notes after them.", "structure": {"cell": {"a": 10.101, "b": 4.306, "c": 9.662, "beta": 114.6}, "sites": [["Sc", "4i", 0.0264, 0, 0.3396], ["Sc", "4i", 0.1732, 0, 0.0892], ["Zn", "4i", 0.273, 0, 0.6633], ["Al", "4i", 0.3594, 0, 0.4216], ["Al", "4i", 0.4756, 0, 0.1246]], "relaxed_in": "r²SCAN", "before_relaxation": {"source": "a calculated one from the Alexandria database", "space_group": "C2/m", "cell": {"a": 10.05, "b": 4.4, "c": 9.321, "beta": 111.81}, "sites": [["Sc", "4i", 0.044, 0, 0.3487], ["Sc", "4i", 0.1678, 0, 0.0761], ["Zn", "4i", 0.2653, 0, 0.6747], ["Al", "4i", 0.3659, 0, 0.4069], ["Al", "4i", 0.4768, 0, 0.1337]]}}, "values": {"formation_energy_eV_per_atom": -0.433, "energy_above_hull_meV_per_atom": 52, "cohesive_energy_eV_per_atom": 3.77, "band_gap_eV": 0.0, "states_at_fermi_level_per_eV_per_atom": 0.6, "unenhanced_sommerfeld_coefficient_mJ_per_K2_per_mol_of_atoms": 1.42, "density_g_per_cm3": 3.64, "volume_Å3_per_atom": 19.1, "magnetic_order": "antiferromagnetic", "kind_of_order_is_decided_in_this_method": false, "net_moment_μB_per_formula_unit": 0.0, "dimensions_of_bonding": 3, "is_polar": false, "nearest_neighbours_Å": {"Zn–Al": 2.49, "Sc–Al": 2.89}, "neighbours": {"Sc1": "7 Al at 2.89 to 3.12 Å, 4 Zn (2 at 2.96, 1 at 3.01 and 1 at 3.08 Å) and 2 Sc at 3.32 and 3.36 Å", "Sc2": "6 Al (3 at 2.93, 1 at 2.97 and 2 at 3.05 Å), 2 Zn at 3.09 Å and 4 Sc (1 at 3.19, 1 at 3.32 and 2 at 3.50 Å)", "Zn": "4 Al (2 at 2.49, 1 at 2.51 and 1 at 2.81 Å) and 6 Sc at 2.96 to 3.09 Å", "Al1": "3 Zn (2 at 2.49 and 1 at 2.81 Å), 1 Al at 2.60 Å and 6 Sc at 2.97 to 3.12 Å", "Al2": "1 Zn at 2.51 Å, 1 Al at 2.65 Å and 7 Sc (2 at 2.89, 3 at 2.93 and 2 at 3.05 Å)"}, "shortest_distances_of_other_pairs_Å": {"Zn–Zn": 3.69}, "lowest_mixture_of_other_formulas": [{"formula": "ScZnAl", "space_group": "P6_3mc", "share_of_atoms": 0.45, "formation_energy_eV_per_atom": -0.489, "structure_is_from": "our own calculations"}, {"formula": "Sc4ZnAl3", "space_group": "R-3m", "share_of_atoms": 0.4, "formation_energy_eV_per_atom": -0.463, "structure_is_from": "Alexandria"}, {"formula": "ScAl2", "space_group": "Fd-3m", "share_of_atoms": 0.15, "formation_energy_eV_per_atom": -0.53, "structure_is_from": "the Materials Project"}], "energy_above_that_mixture_meV_per_atom": 52}, "notes_on_the_results": {"notes": ["The magnetic order is undecided, since the lowest states are too close to rank with confidence. Only some starts reach its moments, and DFT often gives such a metal moments that the real one lacks, so this one's may not be real."]}, "run_times": {"relaxation_and_ground_state": ["The learned potential PET-MAD, first guess at the structure, which DFT may not use (10 atoms): 18 s on 4 vCPUs (AMD EPYC).", "r²SCAN single point, 3 runs (10 atoms): from 10 s (192 k-points, light settings) to 21 s (64 k-points, spin-polarised) on 4 vCPUs (AMD EPYC), summing to 42 s.", "r²SCAN single point, 17 runs: from 8 s (10 atoms, 192 k-points, spin-polarised, light settings) to 72 s (20 atoms, 96 k-points, spin-polarised, light settings) on 16 vCPUs (AMD EPYC), summing to 7.9 min.", "r²SCAN relaxation (10 atoms, 240 k-points, 9 steps): 18 s on 16 vCPUs (AMD EPYC).", "r²SCAN single point with band energies (20 atoms, 288 k-points, bands at 177 k-points, spin-polarised): 77 s on 16 vCPUs (AMD EPYC).", "Together these used 2.6 vCPU-hours."]}}